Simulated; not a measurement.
{"step": "Al(C2H5)3* → Al(C2H5)2* + C2H5*", "covered_by": "Sc*, 12 in the cell, or 10.3 a nm²", "face": "Al₃Sc(111)", "about": "Part of a network of reactions for the thermal atomic layer deposition of Al3Sc on itself. The slab was cut from the crystal at rev-vdW-DF2's lattice (a = 4.094 Å), and is 7.3 Å thick, with its lowest 50% of atoms held and Al and Sc outermost. In rev-vdW-DF2 it had the lowest surface energy of 9 endings of 5 low-index faces that aren't polar, each in its smallest cell, at chemical potentials midway between those of the film's equilibria with its two neighbouring solids. In rev-vdW-DF2's tests of this slab with Cl, CO and an adatom, a finer k-mesh than the energies' moved an energy of adsorption by up to 0.03 eV (2.3%), a wider cell (where the site was the same) by 0.04 eV (2.8%), and more held layers by 0.11 eV (7.6%), where the percentages are of those energies' mean size.", "method": "Plane-wave PAW DFT in our DFT code. rev-vdW-DF2 made the structures and vibrations, from starts that learned potentials proposed, and r²SCAN+rVV10, optB88-vdW and RPBE are single points on those structures. optB88-vdW is close kin to rev-vdW-DF2, so their agreement shows little. RPBE has no dispersion, so it binds large fragments too weakly, to the slab and to each other. A star marks what is adsorbed. Energies are electronic, with no zero-point energy unless they say so. PET-MAD ran with D3 dispersion. The slab is Al48Sc16, with its lowest 32 atoms held, in a cell of 1.16 nm² by 27.5 Å, with a dipole correction. Its k-mesh is 2×2 shifted for structures and 3×3 shifted for energies, which are extrapolated from a Gaussian smearing of 0.2 eV. Each energy had a search for lower electronic states. rev-vdW-DF2's also tested for a magnet, and the other methods have spin only where it found one. But r²SCAN+rVV10, which favours magnets, was tried with spin on this layer in any case. In a bond or a structure the slab's atoms are marked (s) and the layer's (l), and z is from the slab's highest atom under the layer alone. Atoms count as bonded within 1.22 times the sum of their covalent radii plus 0.1 Å, and hollows of different stacking aren't told apart. Wavenumbers are with the slab held still, so by the reduced mass the stretch of a bond to one of its atoms is too low, by up to about half where that atom is much the lighter. The layer is held still too, so the stretch of a heavy atom's bond to one of its light atoms can be several times too low. The layer serves as the surface. Its atoms stay near their places in the lowest arrangement found in which all touch the slab, and none of the slab's moves by over about 1.8 Å. Each energy is taken against that layer alone. Whatever the equation names is added to the whole layer. Whether such a layer would form, or last at a process's temperature, isn't tested here. Each reactant and product is at its lowest found, in a cell of its own with the whole layer.", "the_layer_alone_in_rev-vdW-DF2": {"copies_by_their_bonds": {"Sc to 3 Al": 8, "Sc to 1 Sc": 4}, "contacts_of_bonding_length_between_copies": {"Sc–Sc": 36}}, "search": "The learned potential PET-MAD began 18 scans and 40 guesses with the bonds half made, and refined the lowest. DFT tried 3 of its lowest paths, and a lower one may exist. Moves between sites are taken to be faster than the step.", "known_errors": ["Against 15 barriers of small molecules on Ru, Rh, Ir and NiAl, derived from measurements (three are those of functionals that match molecular beams, one of them RPBE), the mean absolute error was 0.41 eV (46% of the mean size) in rev-vdW-DF2, 0.50 (55%) in r²SCAN+rVV10, 0.35 (39%) in optB88-vdW and 0.16 (18%) in RPBE. On average rev-vdW-DF2 put the 7 from the gas 0.56 eV (77%) too low, the 5 splittings on the surface 0.29 eV (31%) too low and the 3 recombinations 0.28 eV (22%) too high. In rev-vdW-DF2, 29 differences between them of over 0.2 eV (0.87 on average) were 58% off, and 86% had the right sign. So rev-vdW-DF2 missed our pass mark (0.2 eV and 25%, with differences under 50% off and 85% right in sign). RPBE met it. Trends between faces are barely tested. No measured case had a halogen, a precursor or a large ligand, or was on Mo or a silicide.", "In all 26 whole reactions that were checked against tabulated enthalpies (of metal halides, carbonyls and RuO₄), all four methods put the way from the gaseous precursor to the film too far uphill, by a mean 1.6 to 1.9 eV a molecule (47% to 57% of the mean size). Their spread doesn't show this error, and how it's shared among the steps is unknown.", "That check is of clean faces. Among spectators only two values were checked, water's binding among O on Ru and CO's barrier to burning among O on Rh (with 0.44 of a layer, against the measured 0.5), and the mean absolute error was 0.18 eV (20% of the mean size) in rev-vdW-DF2, 0.33 (37%) in r²SCAN+rVV10, 0.18 (21%) in optB88-vdW and 0.27 (30%) in RPBE. These are too few for a pass.", "A lower arrangement may exist. A fragment that is no step's reactant has seldom had such a start.", "Of 161 random states and tops on covered faces, a search twice as long from another seed found one lower by over 0.1 eV for 29 (18%), by 1.12 eV at most, and only a higher one for 25. It found one for 1 of the 2 that had none.", "In 14 random cases with no spin in the narrower cells, VASP's r²SCAN+rVV10 gave the saddles' heights over their two ends within 0.008 eV of this program's on average (1.0% of their mean size), and 0.04 eV at worst."], "outcome": "The top is a saddle that was converged on DFT's forces, with a negative curvature along its mode. DFT relaxations from its two sides gave the structures before and after it. Those could stop at 0.05 eV/Å, so either may be a shelf and no true minimum.", "top_above_the_reactants_eV": {"covered": {"r²SCAN+rVV10": 0.69, "optB88-vdW": 0.64, "RPBE": 0.41}, "clean": {"rev-vdW-DF2": 0.18, "r²SCAN+rVV10": 0.13, "optB88-vdW": 0.21, "RPBE": 0.24}}, "top_above_the_free_molecule_eV": {"covered": {"r²SCAN+rVV10": -2.6, "optB88-vdW": -2.31, "RPBE": -1.36, "signs": "agree"}, "clean": {"rev-vdW-DF2": -1.25, "r²SCAN+rVV10": -1.34, "optB88-vdW": -1.27, "RPBE": 0.19}}, "rise_of_the_top_from_the_clean_face_eV": {"r²SCAN+rVV10": -1.26, "optB88-vdW": -1.03, "RPBE": -1.55, "signs": "agree"}, "rates": {"about": "By transition-state theory, at kT/h over the highest in free energy of the top and the two sides, with no tunnelling, diffusion or count of equivalent paths. Where two fragments meet, a constant is per site, and is to be multiplied by both coverages. The adsorbate's atoms vibrate harmonically on a rigid slab, with imaginary modes and those under 50 cm⁻¹ raised to that, which understates the entropy of what is loosely bound. They leave out the layer's own vibrations and the entropy of its arrangements. The products apart have no energy here, so no rise to them is counted.", "°C": [200, 300, 400], "forward": {"rev-vdW-DF2_zero_point_change_to_the_top_eV": -0.04, "rev-vdW-DF2_prefactor_over_the_top_at_300_°C_per_s": "6.9e+13", "log10_rate_constant_per_s": {"rev-vdW-DF2": [7.3, 8.5, 9.3], "r²SCAN+rVV10": [6.9, 8.1, 9.0], "optB88-vdW": [7.4, 8.6, 9.4], "RPBE": [9.9, 10.7, 11.2], "range": [3.0, 2.6, 2.2], "range_without_RPBE": [0.5, 0.5, 0.4]}}, "from_the_gas": {"about": "Of an ideal gas that is trapped at every collision, and then either leaves or takes this step, on 15 sites a nm².", "collisions_per_site_and_s_at_10_Pa": [7600.0, 6900.0, 6300.0], "log10_chance_per_collision": {"rev-vdW-DF2": [0.0, 0.0, 0.0], "r²SCAN+rVV10": [0.0, 0.0, 0.0], "optB88-vdW": [0.0, 0.0, 0.0], "RPBE": [0.0, 0.0, 0.0], "range": [0.0, 0.0, 0.0], "range_without_RPBE": [0.0, 0.0, 0.0]}}}, "in_rev-vdW-DF2": {"apart": {"Al(C2H5)3*": "Al to 4 Sc; C to 1 Sc (×6); H to 1 Sc (×6)"}, "along_the_path": {"before": {"eV_against_the_top_on_the_structures_mesh": -0.29, "parting_Al1–C16_Å": 2.21, "bonded": "Al to 4 Sc; C to 1 Sc (×5); H to 1 Sc (×4)"}, "top": {"eV_against_the_top_on_the_structures_mesh": 0.0, "parting_Al1–C16_Å": 3.51, "bonded": "Al to 4 Sc; C to 1 Sc (×5); H to 1 Sc (×5)"}, "after": {"eV_against_the_top_on_the_structures_mesh": 0.0, "parting_Al1–C16_Å": 3.85, "bonded": "Al to 4 Sc; C to 1 Sc (×5); H to 1 Sc (×4)"}}, "at_the_top": {"bonds_to_the_slab_Å": {"Al1–Sc(l)": [2.65, 2.82, 2.83, 3.37], "C2–Sc(l)": [2.68], "C5–Sc(l)": [2.43], "H6–Sc(l)": [2.28], "H8–Sc(l)": [2.26], "C9–Sc(l)": [2.35], "H11–Sc(l)": [2.28], "C12–Sc(l)": [2.76], "C16–Sc(l)": [2.12], "H17–Sc(l)": [2.21], "H18–Sc(l)": [2.25]}, "own_bonds_Å": {"Al1–C2": 2.1, "C2–C5": 1.53, "Al1–C9": 2.15, "C9–C12": 1.53, "C16–C19": 1.51}, "bader_charge_e": "not given, as its basins were doubtful", "work_function_eV": {"the_layer_alone": 3.72, "with_it": 3.13}, "wavenumbers_cm-1": "47 50 56 70 77 83 100 128 145 179 193 208 213 220 263 293 303 305 382 407 435 452 570 578 858 880 881 901 907 914 963 981 1051 1099 1130 1137 1185 1215 1234 1326 1349 1371 1385 1387 1389 1412 1433 1448 1449 1467 1496 2647 2694 2705 2706 2735 2752 2903 2910 2946 2953 2955 2963 2969 2985 3007", "structure_Å": "Al1 0.00 0.00 4.65; C2 0.17 -1.58 6.01; H3 0.85 -1.04 6.70; H4 -0.82 -1.61 6.50; C5 0.71 -3.02 5.91; H6 1.69 -3.09 5.38; H7 0.90 -3.49 6.89; H8 -0.01 -3.72 5.42; C9 -1.26 1.33 5.78; H10 -0.66 1.18 6.69; H11 -1.10 2.43 5.58; C12 -2.73 1.03 6.10; H13 -3.42 1.12 5.21; H14 -2.86 -0.01 6.43; H15 -3.16 1.70 6.86; C16 2.83 1.73 5.80; H17 3.91 1.49 5.58; H18 2.74 2.84 5.59; C19 2.50 1.41 7.23; H20 1.45 1.68 7.47; H21 2.61 0.33 7.43; H22 3.13 1.93 7.97; Sc(l) 0.49 0.31 2.07; Sc(l) 0.46 -2.57 3.53; Sc(l) -1.92 1.76 3.56; Sc(l) 2.77 1.64 3.68"}}, "doubts": ["Some of these results are doubtful; see the notes after them."], "notes_on_the_results": {"doubts": ["Al(C2H5)3* moves an atom of the slab or the layer by 0.99 Å, so it doesn't simply lie on the face as that was cut.", "On a rigid slab the saddle has no imaginary mode, so its lowest one is left out of the rates.", "The top moves an atom of the slab or the layer by 1.04 Å, so it doesn't simply lie on the face as that was cut.", "The top had the program's warning on its electronic state: unconfirmed state.", "The layer alone has a moment in r²SCAN+rVV10 that differs from rev-vdW-DF2's by over 2 μB, so that energy may include the slab's own magnetism."]}, "run_times": ["a search for a fragment's layers with the learned potential PET-MAD (84 atoms): 1,214 s on 16 vCPUs (AMD EPYC).", "anneals by molecular dynamics, and relaxations with a learned potential, and not DFT (76 atoms): 94 s on one shared H100.", "relaxations with a learned potential, and not DFT (76 atoms): 1 s on one shared H100.", "rev-vdW-DF2 relaxation of a slab in our DFT code, 5 runs (76 atoms): 74 to 203 s each on 16 vCPUs (AMD EPYC).", "rev-vdW-DF2 single point on a slab in our DFT code, with a search for lower electronic states, 4 runs (76 to 98 atoms): 24 to 898 s each on 16 vCPUs (AMD EPYC, Intel Xeon).", "a search for a fragment's poses with the learned potential PET-MAD (98 atoms): 1,913 s on 16 vCPUs (Intel Xeon).", "a search for a step's saddles with the learned potential PET-MAD (98 atoms): 1,837 s on 16 vCPUs (Intel Xeon).", "rev-vdW-DF2 search for a saddle and its ends in our DFT code, with the learned potential PET-MAD choosing the steps (98 atoms): 2,599 s on 16 vCPUs (Intel Xeon).", "r²SCAN+rVV10 single point on a slab in our DFT code, with a search for lower electronic states, 4 runs (76 to 98 atoms): 116 to 3,576 s each on 16 vCPUs (AMD EPYC, Intel Xeon).", "optB88-vdW single point on a slab in our DFT code, with a search for lower electronic states, 2 runs (76 to 98 atoms): 48 to 63 s each on 16 vCPUs (AMD EPYC).", "RPBE single point on a slab in our DFT code, with a search for lower electronic states, 2 runs (76 to 98 atoms): 55 to 60 s each on 16 vCPUs (Intel Xeon).", "rev-vdW-DF2 force constants of an adsorbate by finite differences in our DFT code, 4 runs (98 atoms): 658 to 1,271 s each on 16 vCPUs (AMD EPYC, Intel Xeon)."]}